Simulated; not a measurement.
{"formula": "ScIn2F5", "space_group": "C2/c", "property": "orbital make-up of the electronic states", "method": {"name": "r²SCAN, with Löwdin's projections of the states", "program": "our DFT code", "known_error": "In our tests on 61 crystals, our DFT code and VASP agreed within 0.05 eV on a centre and 1 point on a share nine times in ten, but another choice of orbitals often changes a share by 10 to 60% of itself, and typically moves a centre by 0.1 eV, or by 0.3 for an early metal's d and 0.7 for a metal's p."}, "notes": ["Our DFT code projects the states on free atoms' orbitals, made orthogonal by Löwdin's method, and our own script averages over energy, so counts and shares are approximate.", "A shell's centre is the mean energy of the middle 80% of its filled states, over all its element's atoms, and its marks are the means around their 10% and 90% points. Its count includes its share of the bonds, so a formally empty shell has one too.", "What a shell has below the lowest energy that is counted, as in the 2s bands of N, O and F, is left out, so its count can be short.", "Energies are from the valence-band top, and states are counted down to −12 eV, or −17 for In 5s. A shell may have gaps between its marks, so its centre is a mean and needn't be a level. Weight in a distant band can pull a mark far out, and the centre too.", "The shares of the highest filled and the lowest empty state are means over any states that are degenerate with them. Those within 0.3 eV can differ, since a flatter band nearby can outweigh that state.", "The rest of the states lies in shells that aren't named, such as most elements' outer s, or in no orbital, as between the atoms. Most metals' empty p shells aren't projected on, so their neighbours' counts and shares take in part of that weight.", "The d shell of Sc is wide enough to take in part of the neighbours' states, so its weight in the filled states can be too high.", "These states are calculated without spin–orbit coupling, which would split In 5p.", "The remaining notes are on the crystal's structure and ground state.", "The gap of a halide in r²SCAN is typically 25 to 35% too narrow, by our tests."], "values": {"filled_shells": {"Sc 3d": {"electrons_per_atom": 1.0, "centre_eV": -5.75, "lower_mark_eV": -6.6, "upper_mark_eV": -4.4}, "In 5s": {"electrons_per_atom": 1.7, "centre_eV": -2.1, "lower_mark_eV": -6.4, "upper_mark_eV": -0.3}, "In 5p": {"electrons_per_atom": 0.6, "centre_eV": -3.84, "lower_mark_eV": -6.1, "upper_mark_eV": -0.8}, "F 2p": {"electrons_per_atom": 5.6, "centre_eV": -5.05, "lower_mark_eV": -6.2, "upper_mark_eV": -4.1}}, "shares_within_0.3_eV_of_the_valence_band_top_percent": {"In 5s": 79, "F 2p": 13, "In 5p": 5, "Sc 3d": 1, "the rest": 2}, "shares_within_0.3_eV_of_the_conduction_band_bottom_percent": {"In 5p": 82, "F 2p": 4, "In 5s": 1, "Sc 3d": 1, "the rest": 12}, "shares_of_the_highest_filled_state_percent": {"In 5s": 79, "F 2p": 16, "In 5p": 4, "the rest": 1}, "shares_of_the_lowest_empty_state_percent": {"In 5p": 83, "F 2p": 3, "Sc 3d": 1, "the rest": 13}}, "structure": {"cell": {"a": 14.3, "b": 5.981, "c": 8.263, "beta": 124.32}, "sites": [["Sc", "4a", 0, 0, 0], ["In", "8f", 0.1914, 0.4986, 0.3573], ["F", "4e", 0, 0.0135, 0.25], ["F", "8f", 0.0907, 0.2813, 0.0781], ["F", "8f", 0.1464, 0.1755, 0.6461]], "relaxed_in": "r²SCAN", "starting_structure": "a calculated one from the Alexandria database"}, "ground_state": {"method": "r²SCAN", "program": "our DFT code", "energy_above_hull_meV_per_atom": 55, "magnetic_order": "none"}, "run_times": {"this_property": ["Our DFT code, r²SCAN single point with density of states (16 atoms, 5×5×5 k-mesh, 12×12×12 k-mesh for the density of states): 69 s on 16 vCPUs (AMD EPYC)."]}}